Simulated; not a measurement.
{"series": "A free film of polar orthorhombic (Pca2₁) Hf0.5Zr0.5O2 with (101) faces, at its crystal's own lattice, bare", "what_changes": "the thickness", "about": "These values are gathered from the members' own records, and the series may have further members that aren't given here. A pair of members is compared in the methods that have both. The methods disagree on it if two put it in opposite orders, each by more than any stated margin, and it's otherwise too close to tell if one is within that margin. Signs are counted likewise. A percentage is null where the mean size is within the margin. Agreement between methods doesn't show that they're right.", "quantities": [{"quantity": "the film's energy over the compound's usual crystal, in meV per cation", "methods_and_checks": ["Single points, in VASP unless another code is named, on r²SCAN+rVV10 structures that the learned potential PET-MAD searched, at 0 K with static nuclei. One-shot HSE06 is HSE06's energy and levels on r²SCAN+rVV10's orbitals, without self-consistency. r²SCAN+rVV10's bare surface energies, as means over Wulff shapes, against 17 measured on oxides, nearly all by calorimetry on powders: 28% off on average (our mark is 25%), and 7 are too large in size; the changes between them are 79% off (mark 50%), and 37 of 49 go the right way. This missed our marks. The measurements disagree too: monoclinic ZrO2 has 3.45 J/m² by its heat of solution (Radha et al., 2009), and 1.93 by that of adsorbing water (Drazin and Castro, 2015). r²SCAN+rVV10's shifts of the outer atoms, against 18 from diffraction on TiO2, Al2O3, MgO and ZnO: 64% off on average (our mark is 40%), and 12 are too large in size; 16 of 18 have the right sign. This missed our marks. A search with twice the effort, from another seed, found a lower form, by over 0.02 J/m², in 0 of 40 bare films that keep their phase. The largest gain was 0.00 J/m², or 0% of their mean surface energy. The records give the forms so found, but a film with no such start may have missed as much."], "members": [{"member": "3 layers", "note": "It has left its phase, as it was cut.", "r²SCAN+rVV10": 1486.5, "r²SCAN": 1318.4, "PBEsol": 1244.0, "LDA": 1430.0, "one-shot HSE06": 1218.4, "HSE06": 1217.0}, {"member": "4 layers", "note": "A film that we count as having left this phase is 0.17 J/m² lower in r²SCAN+rVV10. Its faces have over 11 μC/cm² of uncancelled charge. Any faces with which it leaves its phase are passed over, so its faces needn't be those that it has at other thicknesses.", "r²SCAN+rVV10": 1229.3, "r²SCAN": 1108.7, "PBEsol": 1035.0, "LDA": 1143.9, "one-shot HSE06": 1040.3, "HSE06": 1037.2}, {"member": "5 layers", "note": "A film that we count as having left this phase is 0.05 J/m² lower in r²SCAN+rVV10. Its faces have over 11 μC/cm² of uncancelled charge.", "r²SCAN+rVV10": 1010.1, "r²SCAN": 912.8, "PBEsol": 856.7, "LDA": 947.1, "one-shot HSE06": 859.4, "HSE06": 856.7}, {"member": "6 layers", "note": "A film that we count as having left this phase is 0.07 J/m² lower in r²SCAN+rVV10. Its faces have over 11 μC/cm² of uncancelled charge.", "r²SCAN+rVV10": 859.7, "r²SCAN": 768.2, "PBEsol": 743.1, "LDA": 847.0, "one-shot HSE06": 719.4, "HSE06": 718.2}, {"member": "7 layers", "note": "A film that we count as having left this phase is 0.03 J/m² lower in r²SCAN+rVV10. Its faces have over 11 μC/cm² of uncancelled charge.", "r²SCAN+rVV10": 755.2, "r²SCAN": 687.7, "PBEsol": 649.2, "LDA": 711.3, "one-shot HSE06": 651.5, "HSE06": 649.5}, {"member": "8 layers", "note": "A film that we count as having left this phase is 0.21 J/m² lower in r²SCAN+rVV10. Its faces have over 11 μC/cm² of uncancelled charge. Any faces with which it leaves its phase are passed over, so its faces needn't be those that it has at other thicknesses.", "r²SCAN+rVV10": 672.4, "r²SCAN": 614.8, "PBEsol": 581.2, "LDA": 633.6, "one-shot HSE06": 583.9, "HSE06": 582.1}, {"member": "10 layers", "note": "A film that we count as having left this phase is 0.26 J/m² lower in r²SCAN+rVV10. Its faces have over 11 μC/cm² of uncancelled charge. Any faces with which it leaves its phase are passed over, so its faces needn't be those that it has at other thicknesses.", "r²SCAN+rVV10": 559.6, "r²SCAN": 515.3, "PBEsol": 489.1, "LDA": 529.7, "one-shot HSE06": 491.4}, {"member": "12 layers", "note": "A film that we count as having left this phase is 0.32 J/m² lower in r²SCAN+rVV10. Its faces have over 11 μC/cm² of uncancelled charge. Any faces with which it leaves its phase are passed over, so its faces needn't be those that it has at other thicknesses.", "r²SCAN+rVV10": 484.0, "r²SCAN": 448.8, "PBEsol": 427.7, "LDA": 460.4, "one-shot HSE06": 430.0}, {"member": "16 layers", "note": "A film that we count as having left this phase is 0.43 J/m² lower in r²SCAN+rVV10. Its faces have over 11 μC/cm² of uncancelled charge. Any faces with which it leaves its phase are passed over, so its faces needn't be those that it has at other thicknesses.", "r²SCAN+rVV10": 389.1, "r²SCAN": 365.5, "PBEsol": 349.7, "LDA": 371.2, "one-shot HSE06": 353.4}], "agreement": {"margin": 3.0, "all methods": {"on_each_member's_sign": {"agree": 9, "disagree": 0}, "on_each_pair's_order": {"agree": 36, "disagree": 0}}, "r²SCAN against r²SCAN+rVV10": {"on_each_member's_sign": {"agree": 9, "disagree": 0}, "on_each_pair's_order": {"agree": 36, "disagree": 0}, "mean_difference": -78.4, "mean_absolute_difference_as_percent_of_the_mean_size": 9.5, "mean_absolute_difference_in_changes_between_members_as_percent_of_their_mean_size": 12.6}, "PBEsol against r²SCAN+rVV10": {"on_each_member's_sign": {"agree": 9, "disagree": 0}, "on_each_pair's_order": {"agree": 36, "disagree": 0}, "mean_difference": -119.0, "mean_absolute_difference_as_percent_of_the_mean_size": 14.4, "mean_absolute_difference_in_changes_between_members_as_percent_of_their_mean_size": 18.4}, "LDA against r²SCAN+rVV10": {"on_each_member's_sign": {"agree": 9, "disagree": 0}, "on_each_pair's_order": {"agree": 36, "disagree": 0}, "mean_difference": -41.3, "mean_absolute_difference_as_percent_of_the_mean_size": 5.0, "mean_absolute_difference_in_changes_between_members_as_percent_of_their_mean_size": 6.6}, "one-shot HSE06 against r²SCAN+rVV10": {"on_each_member's_sign": {"agree": 9, "disagree": 0}, "on_each_pair's_order": {"agree": 36, "disagree": 0}, "mean_difference": -122.0, "mean_absolute_difference_as_percent_of_the_mean_size": 14.7, "mean_absolute_difference_in_changes_between_members_as_percent_of_their_mean_size": 20.1}, "HSE06 against r²SCAN+rVV10": {"on_each_member's_sign": {"agree": 6, "disagree": 0}, "on_each_pair's_order": {"agree": 15, "disagree": 0}, "mean_difference": -159.0, "mean_absolute_difference_as_percent_of_the_mean_size": 15.8, "mean_absolute_difference_in_changes_between_members_as_percent_of_their_mean_size": 20.7}}}, {"quantity": "the film's gap, in eV", "methods_and_checks": ["Single points, in VASP unless another code is named, on r²SCAN+rVV10 structures that the learned potential PET-MAD searched, at 0 K with static nuclei. One-shot HSE06 is HSE06's energy and levels on r²SCAN+rVV10's orbitals, without self-consistency. The crystals' ionisation energies in HSE06, one-shot or self-consistent, against 9 from photoemission on oxides and GaN: 7% off on average (our mark is 10%), and 3 are too large in size; the changes between them are 71% off (mark 50%), and 24 of 27 go the right way. This missed our marks. A search with twice the effort, from another seed, found a lower form, by over 0.02 J/m², in 0 of 40 bare films that keep their phase. The largest gain was 0.00 J/m², or 0% of their mean surface energy. The records give the forms so found, but a film with no such start may have missed as much. One-shot gaps are wider than self-consistent ones by 10% in TiO2, 32% in CeO2, and within 5% of them in our other compounds that had both."], "members": [{"member": "3 layers", "note": "It has left its phase, as it was cut.", "r²SCAN+rVV10": 3.88, "one-shot HSE06": 5.07, "HSE06": 4.96}, {"member": "4 layers", "note": "A film that we count as having left this phase is 0.17 J/m² lower in r²SCAN+rVV10. Its faces have over 11 μC/cm² of uncancelled charge. Any faces with which it leaves its phase are passed over, so its faces needn't be those that it has at other thicknesses.", "r²SCAN+rVV10": 3.46, "one-shot HSE06": 4.57, "HSE06": 4.38}, {"member": "5 layers", "note": "A film that we count as having left this phase is 0.05 J/m² lower in r²SCAN+rVV10. Its faces have over 11 μC/cm² of uncancelled charge.", "r²SCAN+rVV10": 3.75, "one-shot HSE06": 4.94, "HSE06": 4.73}, {"member": "6 layers", "note": "A film that we count as having left this phase is 0.07 J/m² lower in r²SCAN+rVV10. Its faces have over 11 μC/cm² of uncancelled charge.", "r²SCAN+rVV10": 3.7, "one-shot HSE06": 4.91, "HSE06": 4.76}, {"member": "7 layers", "note": "A film that we count as having left this phase is 0.03 J/m² lower in r²SCAN+rVV10. Its faces have over 11 μC/cm² of uncancelled charge.", "r²SCAN+rVV10": 2.93, "one-shot HSE06": 4.05, "HSE06": 3.79}, {"member": "8 layers", "note": "A film that we count as having left this phase is 0.21 J/m² lower in r²SCAN+rVV10. Its faces have over 11 μC/cm² of uncancelled charge. Any faces with which it leaves its phase are passed over, so its faces needn't be those that it has at other thicknesses.", "r²SCAN+rVV10": 2.74, "one-shot HSE06": 3.89, "HSE06": 3.61}, {"member": "10 layers", "note": "A film that we count as having left this phase is 0.26 J/m² lower in r²SCAN+rVV10. Its faces have over 11 μC/cm² of uncancelled charge. Any faces with which it leaves its phase are passed over, so its faces needn't be those that it has at other thicknesses.", "r²SCAN+rVV10": 2.11, "one-shot HSE06": 3.26}, {"member": "12 layers", "note": "A film that we count as having left this phase is 0.32 J/m² lower in r²SCAN+rVV10. Its faces have over 11 μC/cm² of uncancelled charge. Any faces with which it leaves its phase are passed over, so its faces needn't be those that it has at other thicknesses.", "r²SCAN+rVV10": 1.53, "one-shot HSE06": 2.68}, {"member": "16 layers", "note": "A film that we count as having left this phase is 0.43 J/m² lower in r²SCAN+rVV10. Its faces have over 11 μC/cm² of uncancelled charge. Any faces with which it leaves its phase are passed over, so its faces needn't be those that it has at other thicknesses.", "r²SCAN+rVV10": 0.78, "one-shot HSE06": 1.91}], "agreement": {"margin": 0.05, "all methods": {"on_each_member's_sign": {"agree": 9, "disagree": 0}, "on_each_pair's_order": {"agree": 35, "disagree": 0, "too_close_to_tell": 1}}, "one-shot HSE06 against r²SCAN+rVV10": {"on_each_member's_sign": {"agree": 9, "disagree": 0}, "on_each_pair's_order": {"agree": 35, "disagree": 0, "too_close_to_tell": 1}, "mean_difference": 1.16, "mean_absolute_difference_as_percent_of_the_mean_size": 41.8, "mean_absolute_difference_in_changes_between_members_as_percent_of_their_mean_size": 3.2}, "HSE06 against r²SCAN+rVV10": {"on_each_member's_sign": {"agree": 6, "disagree": 0}, "on_each_pair's_order": {"agree": 14, "disagree": 0, "too_close_to_tell": 1}, "mean_difference": 0.962, "mean_absolute_difference_as_percent_of_the_mean_size": 28.2, "mean_absolute_difference_in_changes_between_members_as_percent_of_their_mean_size": 20.6}}}, {"quantity": "the vacuum's level beside the polarisation's negative face, over that beside its positive one, in eV", "methods_and_checks": ["Single points, in VASP unless another code is named, on r²SCAN+rVV10 structures that the learned potential PET-MAD searched, at 0 K with static nuclei. One-shot HSE06 is HSE06's energy and levels on r²SCAN+rVV10's orbitals, without self-consistency. It hasn't been checked against measurements. A search with twice the effort, from another seed, found a lower form, by over 0.02 J/m², in 0 of 40 bare films that keep their phase. The largest gain was 0.00 J/m², or 0% of their mean surface energy. The records give the forms so found, but a film with no such start may have missed as much."], "members": [{"member": "3 layers", "note": "It has left its phase, as it was cut.", "r²SCAN+rVV10": -0.07, "r²SCAN": -0.07, "PBEsol": -0.07, "LDA": -0.07}, {"member": "4 layers", "note": "A film that we count as having left this phase is 0.17 J/m² lower in r²SCAN+rVV10. Its faces have over 11 μC/cm² of uncancelled charge. Any faces with which it leaves its phase are passed over, so its faces needn't be those that it has at other thicknesses.", "r²SCAN+rVV10": 0.95, "r²SCAN": 0.95, "PBEsol": 0.87, "LDA": 0.87}, {"member": "5 layers", "note": "A film that we count as having left this phase is 0.05 J/m² lower in r²SCAN+rVV10. Its faces have over 11 μC/cm² of uncancelled charge.", "r²SCAN+rVV10": 1.02, "r²SCAN": 1.03, "PBEsol": 0.95, "LDA": 0.95}, {"member": "6 layers", "note": "A film that we count as having left this phase is 0.07 J/m² lower in r²SCAN+rVV10. Its faces have over 11 μC/cm² of uncancelled charge.", "r²SCAN+rVV10": 0.9, "r²SCAN": 0.9, "PBEsol": 0.8, "LDA": 0.81}, {"member": "7 layers", "note": "A film that we count as having left this phase is 0.03 J/m² lower in r²SCAN+rVV10. Its faces have over 11 μC/cm² of uncancelled charge.", "r²SCAN+rVV10": 1.91, "r²SCAN": 1.92, "PBEsol": 1.77, "LDA": 1.76}, {"member": "8 layers", "note": "A film that we count as having left this phase is 0.21 J/m² lower in r²SCAN+rVV10. Its faces have over 11 μC/cm² of uncancelled charge. Any faces with which it leaves its phase are passed over, so its faces needn't be those that it has at other thicknesses.", "r²SCAN+rVV10": 2.12, "r²SCAN": 2.13, "PBEsol": 1.96, "LDA": 1.95}, {"member": "10 layers", "note": "A film that we count as having left this phase is 0.26 J/m² lower in r²SCAN+rVV10. Its faces have over 11 μC/cm² of uncancelled charge. Any faces with which it leaves its phase are passed over, so its faces needn't be those that it has at other thicknesses.", "r²SCAN+rVV10": 2.77, "r²SCAN": 2.77, "PBEsol": 2.54, "LDA": 2.54}, {"member": "12 layers", "note": "A film that we count as having left this phase is 0.32 J/m² lower in r²SCAN+rVV10. Its faces have over 11 μC/cm² of uncancelled charge. Any faces with which it leaves its phase are passed over, so its faces needn't be those that it has at other thicknesses.", "r²SCAN+rVV10": 3.36, "r²SCAN": 3.37, "PBEsol": 3.07, "LDA": 3.08}, {"member": "16 layers", "note": "A film that we count as having left this phase is 0.43 J/m² lower in r²SCAN+rVV10. Its faces have over 11 μC/cm² of uncancelled charge. Any faces with which it leaves its phase are passed over, so its faces needn't be those that it has at other thicknesses.", "r²SCAN+rVV10": 4.01, "r²SCAN": 4.01, "PBEsol": 3.67, "LDA": 3.67}], "agreement": {"margin": 0.05, "all methods": {"on_each_member's_sign": {"agree": 9, "disagree": 0}, "on_each_pair's_order": {"agree": 35, "disagree": 0, "too_close_to_tell": 1}}, "r²SCAN against r²SCAN+rVV10": {"on_each_member's_sign": {"agree": 9, "disagree": 0}, "on_each_pair's_order": {"agree": 35, "disagree": 0, "too_close_to_tell": 1}, "mean_difference": 0.00444, "mean_absolute_difference_as_percent_of_the_mean_size": 0.2, "mean_absolute_difference_in_changes_between_members_as_percent_of_their_mean_size": 0.4}, "PBEsol against r²SCAN+rVV10": {"on_each_member's_sign": {"agree": 9, "disagree": 0}, "on_each_pair's_order": {"agree": 35, "disagree": 0, "too_close_to_tell": 1}, "mean_difference": -0.157, "mean_absolute_difference_as_percent_of_the_mean_size": 8.2, "mean_absolute_difference_in_changes_between_members_as_percent_of_their_mean_size": 8.4}, "LDA against r²SCAN+rVV10": {"on_each_member's_sign": {"agree": 9, "disagree": 0}, "on_each_pair's_order": {"agree": 35, "disagree": 0, "too_close_to_tell": 1}, "mean_difference": -0.157, "mean_absolute_difference_as_percent_of_the_mean_size": 8.2, "mean_absolute_difference_in_changes_between_members_as_percent_of_their_mean_size": 8.3}}}, {"quantity": "the polar shift in the film's middle, as a percentage of the crystal's", "methods_and_checks": ["Single points, in VASP unless another code is named, on r²SCAN+rVV10 structures that the learned potential PET-MAD searched, at 0 K with static nuclei. One-shot HSE06 is HSE06's energy and levels on r²SCAN+rVV10's orbitals, without self-consistency. It hasn't been checked against measurements. A search with twice the effort, from another seed, found a lower form, by over 0.02 J/m², in 0 of 40 bare films that keep their phase. The largest gain was 0.00 J/m², or 0% of their mean surface energy. The records give the forms so found, but a film with no such start may have missed as much."], "members": [{"member": "3 layers", "note": "It has left its phase, as it was cut."}, {"member": "4 layers", "note": "A film that we count as having left this phase is 0.17 J/m² lower in r²SCAN+rVV10. Its faces have over 11 μC/cm² of uncancelled charge. Any faces with which it leaves its phase are passed over, so its faces needn't be those that it has at other thicknesses.", "r²SCAN+rVV10": 67.0}, {"member": "5 layers", "note": "A film that we count as having left this phase is 0.05 J/m² lower in r²SCAN+rVV10. Its faces have over 11 μC/cm² of uncancelled charge.", "r²SCAN+rVV10": 23.0}, {"member": "6 layers", "note": "A film that we count as having left this phase is 0.07 J/m² lower in r²SCAN+rVV10. Its faces have over 11 μC/cm² of uncancelled charge.", "r²SCAN+rVV10": 41.0}, {"member": "7 layers", "note": "A film that we count as having left this phase is 0.03 J/m² lower in r²SCAN+rVV10. Its faces have over 11 μC/cm² of uncancelled charge.", "r²SCAN+rVV10": 52.0}, {"member": "8 layers", "note": "A film that we count as having left this phase is 0.21 J/m² lower in r²SCAN+rVV10. Its faces have over 11 μC/cm² of uncancelled charge. Any faces with which it leaves its phase are passed over, so its faces needn't be those that it has at other thicknesses.", "r²SCAN+rVV10": 52.0}, {"member": "10 layers", "note": "A film that we count as having left this phase is 0.26 J/m² lower in r²SCAN+rVV10. Its faces have over 11 μC/cm² of uncancelled charge. Any faces with which it leaves its phase are passed over, so its faces needn't be those that it has at other thicknesses.", "r²SCAN+rVV10": 60.0}, {"member": "12 layers", "note": "A film that we count as having left this phase is 0.32 J/m² lower in r²SCAN+rVV10. Its faces have over 11 μC/cm² of uncancelled charge. Any faces with which it leaves its phase are passed over, so its faces needn't be those that it has at other thicknesses.", "r²SCAN+rVV10": 58.0}, {"member": "16 layers", "note": "A film that we count as having left this phase is 0.43 J/m² lower in r²SCAN+rVV10. Its faces have over 11 μC/cm² of uncancelled charge. Any faces with which it leaves its phase are passed over, so its faces needn't be those that it has at other thicknesses.", "r²SCAN+rVV10": 57.0}]}]}